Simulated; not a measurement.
{"material": "amorphous Ta₇₁Hf₂₂Zr₇ oxide", "family": "optical oxide films and glasses", "design": {"base": "Ta", "second": "Zr", "second_percent": 7, "third": "Hf", "third_percent": 22, "fourth": null, "fourth_percent": 0}, "nominal_atomic_percent": {"Hf": 6.56, "O": 70.19, "Ta": 21.16, "Zr": 2.09}, "method": "One cell of this glass, which learned potentials quenched from the melt and DFT then relaxed. One cell's values scatter about the glass's. Springs kept the hot anions from pairing. So fast a quench leaves more disorder than a real glass has, and the composition may really crystallise or unmix. VASP then calculated the cells in r²SCAN+rVV10 at one k-point, without spin. A cell counts as relaxed if no force is over 0.15 eV/Å. A learned potential proposes how the ions follow a strain or a field, and directions in which it slides are pinned. That can leave one cell's modulus a fifth too high. The moduli are Voigt's averages, an upper bound. Neighbours are counted within 1.32 times the cation's usual distance to its three nearest anions, and their means are over the cations. The mean bond length averages each kind of bond's median. The formation energy is from the elements' crystals and molecules, whose runs had their own cutoff and k-meshes, with no correction. The electrons' responses are plain r²SCAN's. The spectrum is of independent electrons on a finer mesh, with the empty bands raised by HSE06's shift. Tauc's line is fitted where α is 30,000 to 200,000 per cm, and no gap is given where it ends well below the cells' lowest transitions. The index is at 633 nm, from ε∞ in a finite field, with that spectrum's dispersion.", "check_against_measurements": {"summary": "Against measurements on dense films and bulk glasses of oxides and oxynitrides, this method's mean error, and its root-mean-square error in a change, were: density 1% low and 5% (45 cases); Young's modulus 18% low and 21% (29 cases); index 1% high and 3% (34 cases); dielectric constant κ 3% low and 37% (76 cases); Tauc gap 13% low and 23% (31 cases, and 1 with no value). Over amorphous materials of all sorts, they were 1% high and 2% for 50 bond lengths, and 1% high and 13% for 53 coordination numbers. No formation energy or thermal conductivity was compared.", "properties": {"density": {"bar": "met", "least_change_taken_as_resolved": "12%"}, "Young's modulus": {"bar": "missed, with an error in a change of 21% (23% among films), against a bar of 11% and 64% for predicting no change", "least_change_taken_as_resolved": "26%"}, "refractive index": {"bar": "missed, with an error in a change of 4.1% among films, against a bar of 3.5% and 19% for predicting no change", "least_change_taken_as_resolved": "7%"}, "dielectric constant κ": {"bar": "missed, with an error in a change of 37% (45% among films), against a bar of 15% and 90% for predicting no change", "least_change_taken_as_resolved": "57%"}, "Tauc gap": {"bar": "missed, with an error in a change of 23%, against a bar of 9% and 39% for predicting no change", "least_change_taken_as_resolved": "26%"}, "mean bond length": {"bar": "missed, with an error in a change of 2.7% among films, against a bar of 2% and 22% for predicting no change", "least_change_taken_as_resolved": "4%"}, "mean coordination number": {"bar": "missed, with an error in a change of 13% (15% among films), against a bar of 10% and 69% for predicting no change", "least_change_taken_as_resolved": "17%"}}}, "atoms_in_the_cell": {"Hf": 7, "O": 68, "Ta": 20, "Zr": 2}, "density_g_per_cm3": 8.234, "youngs_modulus_gpa": 114.866, "mean_coordination": 6.0, "mean_bond_length_angstrom": 2.025, "formation_energy_ev_per_atom": -3.229, "static_dielectric_constant": 18.688, "refractive_index": 2.146, "tauc_gap_ev": 4.621, "bulk_modulus_gpa": 93.11, "shear_modulus_gpa": 44.371, "electronic_dielectric_constant": 4.429, "hse06_gap_between_levels_at_gamma_ev": 4.507, "failures": [], "structure_from_the_learned_potential": {"cubic_cell_side_angstrom": 10.839, "positions_angstrom": {"Hf": [[4.917, 1.043, 8.112], [8.934, 8.02, 0.583], [9.988, 10.531, 7.431], [1.892, 1.199, 6.082], [1.579, 3.819, 0.452], [4.885, 3.63, 6.163], [7.057, 6.281, 5.586]], "O": [[1.166, 4.801, 4.079], [3.729, 5.352, 3.014], [8.611, 9.701, 10.415], [6.644, 6.755, 3.528], [1.435, 1.881, 4.276], [0.132, 9.381, 8.777], [8.077, 9.786, 7.64], [10.552, 3.359, 10.513], [8.283, 6.527, 7.25], [5.094, 5.585, 5.494], [6.74, 10.504, 4.108], [5.264, 1.838, 2.019], [1.244, 3.139, 6.64], [0.405, 10.552, 5.764], [7.781, 4.813, 9.395], [3.498, 7.203, 10.836], [6.603, 4.251, 2.937], [1.522, 5.626, 1.414], [5.483, 4.3, 0.694], [7.622, 2.651, 10.323], [2.091, 1.325, 0.08], [8.686, 0.517, 5.781], [8.38, 6.234, 1.34], [2.129, 4.123, 9.409], [9.607, 3.978, 2.618], [3.671, 1.902, 6.715], [6.954, 4.062, 5.878], [6.16, 8.068, 9.725], [2.117, 9.204, 10.57], [0.115, 0.008, 0.466], [6.41, 1.401, 6.391], [7.02, 8.425, 5.356], [7.712, 2.141, 3.91], [5.832, 7.075, 7.2], [7.837, 0.713, 1.426], [0.958, 9.941, 3.232], [9.074, 9.454, 3.67], [0.539, 7.439, 4.15], [4.496, 3.067, 4.307], [9.381, 1.164, 9.176], [0.818, 2.63, 1.962], [10.325, 4.828, 8.335], [0.776, 6.807, 9.684], [8.8, 7.216, 9.57], [5.583, 3.085, 8.048], [7.394, 8.779, 1.756], [10.107, 1.082, 3.047], [2.441, 7.926, 2.45], [2.965, 10.373, 5.069], [4.718, 2.138, 10.058], [10.043, 8.512, 6.433], [6.45, 0.378, 9.306], [3.502, 7.89, 8.052], [3.063, 7.219, 5.05], [3.268, 3.178, 1.385], [8.822, 2.814, 7.506], [5.322, 10.102, 7.123], [4.603, 10.324, 0.372], [3.354, 4.906, 7.107], [8.744, 5.843, 4.512], [2.869, 0.332, 2.288], [10.796, 8.062, 1.151], [9.774, 3.075, 5.169], [0.928, 0.85, 7.983], [3.254, 10.733, 8.893], [1.106, 6.341, 7.055], [5.487, 5.495, 9.147], [4.747, 8.992, 3.153]], "Ta": [[8.035, 2.474, 5.841], [8.269, 0.547, 3.204], [9.182, 3.385, 9.274], [1.59, 7.358, 0.382], [1.351, 4.581, 7.756], [4.07, 1.218, 0.748], [0.157, 3.249, 3.801], [6.01, 3.803, 9.857], [1.419, 10.721, 9.618], [4.794, 3.726, 2.555], [8.203, 5.196, 2.846], [2.976, 9.642, 3.411], [6.567, 8.617, 3.369], [0.87, 0.706, 1.973], [6.945, 10.219, 6.241], [6.982, 6.672, 8.788], [2.217, 6.327, 3.518], [3.91, 6.692, 6.7], [10.609, 9.024, 4.639], [7.965, 0.549, 10.302]], "Zr": [[10.277, 7.106, 8.026], [4.205, 8.737, 9.843]]}}, "structure_relaxed_by_dft": {"cubic_cell_side_angstrom": 10.738, "positions_angstrom": {"Hf": [[4.879, 1.143, 8.235], [8.87, 7.986, 0.481], [9.945, 10.277, 7.142], [1.99, 1.037, 5.999], [1.569, 3.601, 0.424], [4.776, 3.647, 6.215], [6.798, 6.237, 5.528]], "O": [[1.236, 4.641, 3.936], [3.747, 5.294, 2.967], [8.583, 9.742, 10.284], [6.58, 6.744, 3.475], [1.497, 1.677, 4.158], [0.061, 9.338, 8.703], [8.049, 9.59, 7.543], [10.394, 4.028, 10.624], [8.096, 6.488, 7.135], [4.771, 5.59, 5.362], [6.599, 10.44, 4.177], [5.261, 1.734, 2.083], [1.334, 3.094, 6.295], [0.483, 10.256, 5.587], [7.693, 4.819, 9.233], [3.535, 7.177, 10.366], [6.551, 4.255, 3.096], [1.652, 5.538, 1.242], [5.461, 4.243, 0.865], [7.65, 2.851, 10.515], [2.013, 1.373, 0.129], [8.573, 0.481, 5.703], [8.386, 6.217, 1.364], [1.935, 3.682, 9.195], [9.508, 3.883, 2.772], [3.661, 1.905, 6.757], [6.829, 4.088, 5.954], [6.135, 8.125, 9.578], [2.12, 9.165, 10.28], [0.179, 10.597, 0.59], [6.319, 1.35, 6.446], [6.712, 8.352, 5.39], [7.574, 2.214, 4.037], [5.575, 6.824, 7.2], [7.772, 0.731, 1.595], [0.998, 9.672, 3.226], [8.841, 9.218, 3.699], [0.414, 7.141, 3.832], [4.42, 2.985, 4.388], [9.661, 1.553, 9.729], [0.691, 2.551, 1.953], [10.271, 4.775, 8.003], [0.879, 6.655, 9.314], [8.741, 7.168, 9.395], [5.555, 3.139, 8.066], [7.349, 8.719, 1.655], [10.037, 0.971, 3.194], [2.45, 7.809, 2.12], [3.119, 10.281, 5.032], [4.6, 2.221, 10.069], [10.032, 8.269, 6.301], [6.675, 0.773, 9.218], [3.333, 8.05, 7.629], [2.931, 7.474, 4.649], [3.223, 3.08, 1.534], [8.684, 2.606, 7.687], [5.295, 9.965, 7.477], [4.632, 10.337, 0.056], [3.39, 4.834, 7.257], [8.612, 5.856, 4.559], [2.867, 0.1, 2.219], [0.02, 7.915, 0.916], [9.675, 2.989, 5.294], [0.746, 0.858, 7.757], [3.051, 0.07, 8.691], [1.46, 6.212, 6.689], [5.396, 5.505, 9.353], [4.77, 8.959, 2.933]], "Ta": [[7.919, 2.492, 5.991], [8.169, 0.62, 3.409], [9.154, 3.514, 9.361], [1.686, 7.305, 0.125], [1.438, 4.417, 7.547], [4.008, 1.165, 0.85], [0.171, 3.103, 3.892], [5.974, 3.797, 9.9], [1.258, 10.7, 9.5], [4.779, 3.629, 2.652], [8.157, 5.182, 2.884], [3.011, 9.26, 3.498], [6.583, 8.601, 3.297], [0.935, 0.63, 2.065], [6.778, 10.096, 6.308], [6.795, 6.631, 8.686], [2.124, 6.163, 3.109], [3.443, 6.666, 6.446], [10.49, 8.734, 4.448], [8.06, 0.737, 10.418]], "Zr": [[10.068, 6.905, 7.886], [4.186, 8.807, 9.41]]}}, "run_times": ["melt and quench on the learned potential PET-MAD-S 1.6 (with VASP's single points, to correct its pressure), 6 runs (97 to 104 atoms): 6,636 to 8,292 s each on 4 vCPUs (AMD EPYC).", "r²SCAN+rVV10 relaxation in VASP, 6 runs (97 to 104 atoms): 793 to 2,073 s each on 16 vCPUs (AMD EPYC, Intel Xeon).", "r²SCAN response to a field in VASP, 4 runs (97 to 104 atoms): 2,027 to 3,632 s each on 16 vCPUs (AMD EPYC).", "r²SCAN+rVV10 force constants in VASP, 4 runs (97 to 104 atoms): 601 to 743 s each on 16 vCPUs (AMD EPYC, Intel Xeon).", "r²SCAN+rVV10 elastic constants in VASP, with no result: 1,324 s on 16 vCPUs (Intel Xeon).", "HSE06 levels in VASP, 4 runs (97 to 104 atoms): 302 to 600 s each on 16 vCPUs (AMD EPYC, Intel Xeon).", "r²SCAN optical spectrum in VASP, 4 runs (97 to 104 atoms): 622 to 1,558 s each on 16 vCPUs (AMD EPYC, Intel Xeon).", "r²SCAN+rVV10 elastic constants in VASP, 5 runs (97 to 104 atoms): 1,275 to 1,949 s each on 16 vCPUs (AMD EPYC, Intel Xeon)."]}